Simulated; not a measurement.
{"formula": "Sr2TiO4", "space_group": "I4/mmm", "property": "a calculation that gave no result", "of": {"calculation": "a search for hops corrected by DFT", "settings": {"ion": "Sr", "by": "interstitial", "directions": 1}}, "method": {"name": "a search for hops corrected by DFT, for the crystal as relaxed in r²SCAN", "program": "UPET 0.3.1, and the DFT code"}, "notes": ["The remaining notes are on the crystal's structure and ground state.", "The gap in r²SCAN is typically 20 to 30% too narrow, by our tests."], "caution": "The crystal's structure or ground state is in some doubt; see the notes after the results.", "structure": {"cell": {"a": 3.889, "c": 12.584}, "sites": [["Sr", "4e", 0, 0, 0.3547], ["Ti", "2a", 0, 0, 0], ["O", "4c", 0, 0.5, 0], ["O", "4e", 0, 0, 0.1579]], "relaxed_in": "r²SCAN", "starting_structure": "a measured one from the Crystallography Open Database"}, "ground_state": {"method": "r²SCAN", "program": "dft", "energy_above_hull_meV_per_atom": 0, "magnetic_order": "none"}, "notes_on_the_results": {"notes": ["No barrier is given for interstitial Sr, since one candidate hop's saddle wasn't reached or wasn't sought, and the learned potential's rough energy halfway along it leaves open that this hop gives a lower path. The search ran in the learned potential PET-OMat, in a supercell of 63 atoms that repeats every 10.4 Å, with the crystal's lattice held. The interstitial is made by adding Sr²⁺, against a uniform background charge. As the potential relaxes it in this supercell, without DFT, the interstitial is at (0.00, 0.50, 0.25), with 6 O at 2.38 to 2.74 Å and 4 Sr at 2.77 Å. Energies are counted from the interstitial's lowest form, and the potential's values, in the same supercell, are in brackets. Those, and the lengths of the hops, come from structures that the potential relaxed and DFT didn't. The hop calculated in r²SCAN is one in which 2 atoms move together, by 2.36 and 2.35 Å, with its saddle at 0.90 eV (0.87). The potential's own energies, on structures that it relaxed and DFT didn't, give 0.87 eV in this supercell. Taken as they stand, DFT's give a path in the ab plane at 0.90 eV. That figure fails a check, so it may be far off, and doesn't count as a value. Within one search, any second potential only recalculates the energies, with no atom moved, and its figures aren't given here.", "The remaining notes are on the crystal's structure and ground state.", "Learned potentials relaxed some other structures of this formula and put them higher, and DFT didn't calculate them, so one may still be lower."]}, "run_times": {"this_calculation": ["The learned potential PET-MAD, relaxations and nudged elastic bands for an interstitial's hops (64 atoms, at least 4 paths, minima and saddles relaxed again with 253 atoms): 25 min on 16 vCPUs (Intel Xeon).", "The learned potential PET-OMat, relaxations and nudged elastic bands for an interstitial's hops (64 atoms, at least 6 paths, minima and saddles relaxed again with 253 atoms): 63 min on 16 vCPUs (AMD EPYC).", "The learned potential PET-OMat, finite-difference Hessian to precondition DFT's steps, 2 runs (64 atoms): 43 s each on 4 vCPUs (AMD EPYC).", "r²SCAN single point, 5 runs (64 atoms, 1 k-point, charged cell): 15 to 18 s each on 4 vCPUs (AMD EPYC), summing to 84 s.", "Together these used 23 vCPU-hours."]}}